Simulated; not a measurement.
{"formula": "SrAg2V4O12", "space_group": "P4/nbm", "property": "lattice thermal conductivity", "of": {"temperature_K": 300}, "method": {"name": "the phonons' Boltzmann equation with three-phonon, four-phonon and isotope scattering, and wave-like tunnelling between branches, on forces from r²SCAN", "program": "The DFT code, phono3py 4.13 and FourPhonon 1.3, with our own scripts for the force constants", "known_error": "In our test of r²SCAN near 300 K on 44 crystals that are bonded in three dimensions, it lay typically 13% above single crystals' measured values and 50% above polycrystals', and one in ten was off by a factor of 2."}, "notes": ["The crystal is taken as perfectly ordered, and any mixing of its elements on one kind of site, as in a solid solution, would usually lower the conductivity, and greatly if their masses differ widely.", "The conductivity is a mean over directions, for the perfect lattice as it is at 0 K, whether or not that survives to this temperature.", "The force constants were fitted to the forces in 38 randomly displaced supercells, with Born charges found by perturbation theory with r²SCAN.", "The strongest bonds set the cubic forces' share, which says little of a loosely held atom.", "The carriers' medians are weighted by the heat that each mode carries, and that of the free path needn't be the product of the other two. These medians follow whichever modes still carry the heat, so more scattering can raise them.", "Branches are counted from the lowest at each wavevector.", "The phonons' mesh has 81 wavevectors, and a listed mode's share of the heat is that of all its equivalent wavevectors together. The modes nearest Γ also stand for the longer waves that the mesh misses, so their shares, and those of the lowest frequencies, depend on the mesh. The four-phonon rates are sampled at random, so the lifetime and share of a mode that is scattered mostly that way can be far off.", "Tunnelling between branches is in the conductivity, and is left out of the shares of the heat and of the medians.", "The grains' walls are taken to scatter every phonon. The values by axis within one grain have the bulk crystal's tunnelling.", "An element's sites are numbered in the order in which the structure lists them.", "Wavevectors q are in the reciprocal axes of the conventional cell.", "The remaining notes are on the crystal's structure and ground state.", "r²SCAN puts Cu's and Ag's filled d levels too high, so such a compound's gap is typically 0.8 to 1.5 eV too narrow, and can close."], "values": {"conductivity_W_per_m_K": 1.4, "conductivity_by_axis_W_per_m_K": {"a": 1.4, "b": 1.4, "c": 1.4}, "isotopically_pure_conductivity_W_per_m_K": 1.4, "conductivity_in_100_nm_grains_W_per_m_K": 1.3, "conductivity_by_axis_within_one_100_nm_grain_W_per_m_K": {"a": 1.3, "b": 1.3, "c": 1.3}, "frequency_below_which_heat_is_carried_in_100_nm_grains_cm-1": {"50%": 52, "90%": 250}, "percent_of_heat_by_the_lowest_three_branches_in_100_nm_grains": 44, "lattice_thermal_diffusivity_mm2_per_s": 0.65, "isochoric_heat_capacity_MJ_per_m3_K": 2.15, "heat_carriers": {"median_free_path_nm": 7.0, "median_speed_km_per_s": 1.9, "median_lifetime_ps": 3.8, "percent_of_heat_capacity_that_carries_half_the_heat": 1.4}, "frequency_below_which_heat_is_carried_cm-1": {"50%": 46, "90%": 240}, "percent_of_heat_by_frequency_cm-1": {"0 to 100": 74, "100 to 200": 13, "200 to 300": 5, "300 to 400": 3, "400 to 500": 0, "500 to 600": 0, "over 600": 5}, "percent_of_heat_by_branch": {"1": 25, "2": 17, "3": 7, "4": 6, "5": 2, "6": 1, "7 to 114": 42}, "modes_that_carry_the_most_heat": [{"branch": 1, "at": "q = (1/3, 0, 1/9)", "equivalent_wavevectors": 8, "frequency_cm-1": 26, "speed_km_per_s": 1.9, "lifetime_ps": 14, "percent_of_heat": 7.1}, {"branch": 2, "at": "q = (1/3, 0, 1/9)", "equivalent_wavevectors": 8, "frequency_cm-1": 30, "speed_km_per_s": 2.4, "lifetime_ps": 6.8, "percent_of_heat": 5.1}, {"branch": 3, "at": "q = (0, 0, 1/9)", "equivalent_wavevectors": 2, "frequency_cm-1": 31, "speed_km_per_s": 4.0, "lifetime_ps": 12, "percent_of_heat": 4.9}, {"branch": 1, "at": "q = (1/3, 0, 0)", "equivalent_wavevectors": 4, "frequency_cm-1": 24, "speed_km_per_s": 2.3, "lifetime_ps": 9.5, "percent_of_heat": 4.4}, {"branch": 1, "at": "q = (1/3, 1/3, 1/9)", "equivalent_wavevectors": 8, "frequency_cm-1": 36, "speed_km_per_s": 2.1, "lifetime_ps": 8.0, "percent_of_heat": 4.1}, {"branch": 4, "at": "q = (1/3, 0, 0)", "equivalent_wavevectors": 4, "frequency_cm-1": 46, "speed_km_per_s": 3.4, "lifetime_ps": 3.8, "percent_of_heat": 3.7}, {"branch": 2, "at": "q = (1/3, 0, 0)", "equivalent_wavevectors": 4, "frequency_cm-1": 24, "speed_km_per_s": 2.1, "lifetime_ps": 9.1, "percent_of_heat": 3.4}, {"branch": 1, "at": "q = (1/3, 0, 2/9)", "equivalent_wavevectors": 8, "frequency_cm-1": 35, "speed_km_per_s": 1.6, "lifetime_ps": 9.4, "percent_of_heat": 2.3}], "heat_capacity_weighted_anharmonic_linewidth_percent_of_frequency": 3.9, "cubic_forces_at_classical_thermal_displacements_percent_of_harmonic": 15, "four_phonon_percent_of_heat_carrying_phonons_scattering": 16, "tunnelling_percent_of_conductivity": 34}, "structure": {"origin_choice": 2, "cell": {"a": 10.543, "c": 4.976}, "sites": [["Ag", "4e", 0, 0, 0], ["Sr", "2a", 0.25, 0.25, 0], ["V", "8l", 0.5332, 0.25, 0.5], ["O", "8m", 0.1336, 0.8664, 0.3458], ["O", "16n", 0.0529, 0.1796, 0.2652]], "relaxed_in": "r²SCAN", "starting_structure": "a calculated one from the Materials Project"}, "ground_state": {"method": "r²SCAN", "program": "dft", "energy_above_hull_meV_per_atom": 0, "magnetic_order": "none"}, "notes_on_the_results": {"notes": ["The conductivity would be 14% higher without four-phonon scattering, and unchanged in the relaxation-time approximation.", "Our own correction for the longest sound waves, which phono3py's mesh samples poorly, gives 10% of the conductivity.", "Tunnelling isn't calculated again for the mean values without four-phonon scattering, with one isotope of each element and in grains, but is held at 0.48 W/(m K).", "By the fitted force constants, the lowest optical mode at Γ is 39 cm⁻¹, with 58% of its kinetic energy on O (50% on O2), 29% on V and 14% on Sr; and the lowest mode of the waves that double the cell, at X, is 33 cm⁻¹, with 33% of its kinetic energy on Ag, 30% on O (21% on O2), 26% on V and 11% on Sr. Under 40 cm⁻¹ the fit can be off by tens of cm⁻¹, and can hide a weak instability.", "A separate calculation of its harmonic spectrum, by frozen waves, found no imaginary mode at its own wavevectors."]}, "run_times": {"this_property": ["Drawing of randomly displaced supercells: 2 s on 4 vCPUs (Intel Xeon).", "r²SCAN single point, 38 runs: from 14 s (152 atoms, 1 k-point) to 98 s (190 atoms, 4 k-points) on 16 vCPUs (AMD EPYC), summing to 22 min.", "r²SCAN single point, 4 runs (114 atoms, 1 k-point): 32 to 34 s each on 4 vCPUs (AMD EPYC), summing to 2.2 min.", "r²SCAN DFPT permittivity and Born charges with their ground state (38 atoms, 32 k-points, further k-points of its own for the field's response): 46 s on 16 vCPUs (AMD EPYC).", "phono3py and FourPhonon, phonon Boltzmann transport with three-phonon scattering and randomly sampled four-phonon processes, after a fit of force constants to given forces (38 atoms, 81 three-phonon q-points): 3.6 min on 16 vCPUs (AMD EPYC).", "Together these used 7.1 vCPU-hours."]}}